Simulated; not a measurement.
{"formula": "BAsSe4", "space_group": "I-4", "property": "relaxed structure and formation energy", "method": {"name": "r²SCAN+rVV10", "program": "dft"}, "notes": ["A learned potential took the relaxation's first steps, and DFT finished it. No distortion of lower symmetry was looked for, except any that an order of spins or orbitals brings, so the crystal may be unstable against one.", "The hull is built from a list of measured and predicted phases of these elements, in the same method. Most of those were relaxed by a learned potential and then loosely by DFT, which in a few left the potential's cell as it was.", "Our list of phases has no other structure of this formula, so none was compared."], "caution": "Some of these results are doubtful; see the notes after them.", "values": {"formation_energy_eV_per_atom": -0.073, "energy_above_hull_meV_per_atom": 69, "cohesive_energy_eV_per_atom": 3.43, "band_gap_eV": 0.59, "gap_is_direct": false, "least_direct_gap_eV": 1.2, "density_g_per_cm3": 4.67, "volume_Å3_per_atom": 23.83, "magnetic_order": "none", "dimensions_of_bonding": 3, "is_polar": false, "nearest_neighbours_Å": {"B–Se": 2.05, "As–Se": 2.37}, "neighbours": {"B": "4 Se at 2.05 Å", "As": "4 Se at 2.37 Å [AsSe₄ tetrahedron, angles 105 to 119°]", "Se": "1 B at 2.05 Å and 1 As at 2.37 Å (B–Se–As 109°)"}, "lowest_mixture_of_other_formulas": [{"formula": "BSe2", "space_group": "P2_1/c", "share_of_atoms": 0.5, "formation_energy_eV_per_atom": -0.17, "structure_is_from": "the Materials Project"}, {"formula": "As2Se3", "space_group": "P2_1/c", "share_of_atoms": 0.417, "formation_energy_eV_per_atom": -0.137, "structure_is_from": "the Materials Project"}, {"formula": "Se", "share_of_atoms": 0.083}], "energy_above_that_mixture_meV_per_atom": 69}, "structure": {"cell": {"a": 5.698, "c": 8.806}, "sites": [["B", "2a", 0, 0, 0], ["As", "2c", 0, 0.5, 0.25], ["Se", "8g", 0.2236, 0.2208, 0.113]], "relaxed_in": "r²SCAN+rVV10", "before_relaxation": {"source": "a calculated one from the Open Quantum Materials Database", "space_group": "I-4", "cell": {"a": 5.857, "c": 8.916}, "sites": [["B", "2a", 0, 0, 0], ["As", "2c", 0, 0.5, 0.25], ["Se", "8g", 0.216, 0.2204, 0.1101]]}}, "notes_on_the_results": {"notes": ["With a gap as narrow as this crystal's, r²SCAN+rVV10 can put the wrong valley lowest, as it does in Ge.", "Through its 4 Se, B shares corners with 4 As. Through its 4 Se, As shares corners with 4 B.", "The formation energy is relative to α-rhombohedral B, grey As and trigonal Se.", "No moments survive from a start with parallel spins.", "The band gap is indirect, from Γ to the zone-boundary point k = (0, 0, 1). The least direct gap lies at the zone-boundary point k = (0, 0, 1). Here k is in the reciprocal axes of the conventional cell.", "At its size, the gap in r²SCAN+rVV10 is typically 20 to 40% too narrow, by our tests, and can be under half the real one."], "on_the_method": {"known_error": "On compounds with a large volume per atom in our tests, it missed measured formation enthalpies by 0.06 eV per atom and volumes by 1.7% on average. Its competing phases and elements may have used any of our builds. Put on one zero, their energies agreed within 0.13 meV per atom in nine of ten, but about one magnetic run in fifty ended in another state."}}, "run_times": {"relaxation_and_ground_state": ["The learned potential PET-MAD, first guess at the structure, which DFT may not use (6 atoms): 10 s on 4 vCPUs (AMD EPYC).", "r²SCAN+rVV10 single point, 2 runs (6 atoms): 10 s (4×4×4 k-mesh, spin-polarised) and 11 s (300 k-points) on 4 vCPUs (AMD EPYC).", "r²SCAN+rVV10 relaxation (6 atoms, 5×5×5 k-mesh, 7 steps): 17 s on 4 vCPUs (AMD EPYC).", "r²SCAN+rVV10 single point with band energies, 2 runs (6 atoms, 6×6×6 k-mesh): 12 s (bands at 6 k-points) and 24 s (bands at 126 k-points) on 4 vCPUs (AMD EPYC).", "Together these used 5.6 vCPU-minutes."]}}